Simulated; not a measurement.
{"formula": "TlBi3O4I2", "space_group": "Amm2", "property": "refractive index and optical absorption", "method": {"name": "r²SCAN by independent particles, moved to HSE06's gap, without excitons, local fields, phonons or spin–orbit coupling", "program": "dft", "known_error": "In our tests on 54 crystals with direct gaps over 1.2 eV, it missed the refractive index measured below the gap by 3% on average, while Abbe numbers were about a quarter too high, and absorption near the edge was often only half the measured."}, "notes": ["If p, d or f levels of Tl, Bi and I form a band edge, spin–orbit coupling mixes them, which can brighten a weak or forbidden transition, though not one that parity forbids.", "The onsets share the error of HSE06's gap. In our tests on ten halides of Tl or Pb, HSE06 without spin–orbit coupling missed the measured gap by 0.3 eV on average, either way.", "In our tests on five halides of Tl or Pb, HSE06's gap with the coupling was 0.4 to 1.0 eV narrower than the measured one.", "Coordinates of k are in the reciprocal axes of the conventional cell.", "The remaining notes are on the crystal's structure and ground state.", "The gap in r²SCAN is typically 20 to 30% too narrow, by our tests.", "With spin–orbit coupling a gap in r²SCAN is usually too narrow, so it needn't be nearer the real one than the gap without."], "caution": "Some of these results are doubtful; see the notes after them.", "structure": {"cell": {"a": 5.732, "b": 5.715, "c": 14.241}, "sites": [["Tl", "2a", 0, 0, 0], ["Bi", "2a", 0, 0, 0.3051], ["Bi", "2b", 0.5, 0, 0.4575], ["Bi", "2b", 0.5, 0, 0.8056], ["O", "8f", 0.2635, 0.2365, 0.3804], ["I", "2a", 0, 0, 0.6629], ["I", "2b", 0.5, 0, 0.149]], "relaxed_in": "r²SCAN", "starting_structure": "a calculated one, made by putting other elements into a structure from the Materials Project or the Crystallography Open Database and relaxing it with the learned potential PET-OMat"}, "values": {"refractive_index_at_long_wavelengths": 2.48, "electronic_permittivity": 6.14, "refractive_index_at_589_nm": 2.65, "refractive_index_at_589_nm_by_polarisation": {"along a": 2.72, "along b": 2.71, "along c": 2.52}, "birefringence_at_long_wavelengths": 0.15, "birefringence_at_589_nm": 0.2, "abbe_number": null, "onset_of_direct_absorption_at_1_per_μm_eV": 3.0, "onset_above_band_gap_eV": 0.64, "onset_of_direct_absorption_at_10_per_μm_eV": 3.17, "direct_absorption_at_589_nm_per_μm": 0, "efficiency_of_an_ideal_solar_cell_0.5_μm_thick_by_direct_absorption_percent": 3.5}, "ground_state": {"method": "r²SCAN", "program": "dft", "energy_above_hull_meV_per_atom": 34, "magnetic_order": "none"}, "notes_on_the_results": {"notes": ["Every transition is moved up by 0.46 eV, which makes the least direct gap 2.98 eV, as in HSE06. The band gap in HSE06 is 2.36 eV, and without phonons nothing is absorbed between the two.", "The transition across r²SCAN's least direct gap, at the zone-boundary point k = (0.5, 0, 0), is forbidden or nearly so: its Kane energy 2|p|²/m is under 0.01 eV. The first transition at that point whose mean Kane energy is 1 eV or more lies 0.36 eV higher.", "The polarisations' onsets lie close together: their spread, from where one reaches 1 per μm to where all do, is 0.04 eV.", "Up to 10 eV, the mean ε₂, smoothed by 0.1 eV, has a peak of 9.7 at 5.4 eV.", "The mean index rises by 0.1663 from 656 to 486 nm, for an Abbe number of 9.9, which doesn't count, since with phonons the crystal would absorb some of that light across its indirect gap.", "Sunlight (AM1.5G) offers 8.1 mA/cm² above the band gap of 2.36 eV, of which a film 500 nm thick on a mirror, with no reflection at its front, absorbs 1.9 by direct transitions. With only the radiative loss of a perfect absorber with that gap, a film's efficiency would be 3.5%. With so indirect a gap a real film also absorbs with a phonon's help, as silicon does, and could be far more efficient.", "Spin–orbit coupling, which is left out, narrows the least direct gap by 0.67 eV, and may move the onsets by as much. A solar cell's efficiency could be far from this one."]}, "run_times": {"this_property": ["HSE06 single point with band energies (10 atoms, 36 k-points, bands at 6 k-points): 21 s on 16 vCPUs (Intel Xeon).", "r²SCAN single point with independent-particle optics (10 atoms, 72 k-points, 102 bands, k·p interpolation between the k-points): 78 s on 4 vCPUs (Intel Xeon).", "r²SCAN single point with independent-particle optics (10 atoms, 72 k-points, 1 k-point for the optics, 20 empty bands): 26 s on 4 vCPUs (Intel Xeon).", "Together these used 13 vCPU-minutes."]}}